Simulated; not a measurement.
{"formula": "Rh2B", "space_group": "Pnma", "property": "orbital make-up of the electronic states", "method": {"name": "r²SCAN, with Löwdin's projections of the states", "program": "our DFT code", "known_error": "In our tests on 61 crystals, our DFT code and VASP agreed within 0.05 eV on a centre and 1 point on a share nine times in ten, but another choice of orbitals often changes a share by 10 to 60% of itself, and typically moves a centre by 0.1 eV, or by 0.3 for an early metal's d and 0.7 for a metal's p."}, "notes": ["Our DFT code projects the states on free atoms' orbitals, made orthogonal by Löwdin's method, and our own script averages over energy, so counts and shares are approximate.", "A shell's centre is the mean energy of the middle 80% of its filled states, over all its element's atoms, and its marks are the means around their 10% and 90% points. Its count includes its share of the bonds, so a formally empty shell has one too.", "Energies are from the Fermi level, and states are counted down to −12 eV, or −17 for B 2p. A shell may have gaps between its marks, so its centre is a mean and needn't be a level. Weight in a distant band can pull a mark far out, and the centre too.", "Densities of states are of both spins, and are converged to about 5%, except beside narrow peaks and in dips. Those at the Fermi level are averaged over about 0.1 eV, so beside a steep edge they take in its tail.", "The rest of the states lies in shells that aren't named, such as most elements' outer s, or in no orbital, as between the atoms. Most metals' empty p shells aren't projected on, so their neighbours' counts and shares take in part of that weight."], "caution": "The crystal's structure or ground state is in some doubt; see the notes after the results.", "structure": {"cell": {"a": 5.284, "b": 3.812, "c": 6.836}, "sites": [["Rh", "4c", 0.0017, 0.25, 0.1476], ["Rh", "4c", 0.1204, 0.25, 0.5989], ["B", "4c", 0.227, 0.25, 0.8979]], "relaxed_in": "r²SCAN", "starting_structure": "a calculated one from the Materials Project"}, "values": {"filled_shells": {"Rh 4d": {"electrons_per_atom": 8.1, "centre_eV": -3.15, "lower_mark_eV": -6.1, "upper_mark_eV": -0.8}, "B 2p": {"electrons_per_atom": 2.3, "centre_eV": -4.62, "lower_mark_eV": -6.4, "upper_mark_eV": -1.7}}, "states_at_the_fermi_level_per_eV_per_atom": 0.77, "mean_states_per_eV_per_atom_in_ranges_from_the_fermi_level": {"−1.5 to 0 eV": 0.82, "−0.3 to 0 eV": 0.7, "0 to 0.3 eV": 0.71, "0 to 1.5 eV": 0.49}, "shares_at_the_fermi_level_percent": {"Rh 4d": 92, "B 2p": 4, "the rest": 4}, "states_at_the_fermi_level_per_eV_per_atom_of_its_element": {"Rh 4d": 1.06, "B 2p": 0.096}}, "ground_state": {"method": "r²SCAN", "program": "our DFT code", "energy_above_hull_meV_per_atom": 83, "magnetic_order": "none"}, "notes_on_the_results": {"notes": ["Within 1.5 eV of the Fermi level the density of states, per eV and atom and averaged over about 0.1 eV, is highest (1.06) at the lower end of that range. Within 1.5 eV of the Fermi level it is lowest (0.32) at the upper end of that range.", "The remaining notes are on the crystal's structure and ground state.", "The crystal lies 83 meV per atom above another structure of this formula, one from our own calculations in space group P2_1/m."]}, "run_times": {"this_property": ["Our DFT code, r²SCAN single point with density of states (12 atoms, 315 k-points, 2,210-point k-mesh for the density of states): 26 s on 16 vCPUs (AMD EPYC)."]}}